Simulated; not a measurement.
{"formula": "SrCo4Al8", "space_group": "I4/mmm", "property": "orbital make-up of the electronic states", "method": {"name": "r²SCAN, with Löwdin's projections of the states", "program": "our DFT code", "known_error": "In our tests on 61 crystals, our DFT code and VASP agreed within 0.05 eV on a centre and 1 point on a share nine times in ten, but another choice of orbitals often changes a share by 10 to 60% of itself, and typically moves a centre by 0.1 eV, or by 0.3 for an early metal's d and 0.7 for a metal's p."}, "notes": ["Our DFT code projects the states on free atoms' orbitals, made orthogonal by Löwdin's method, and our own script averages over energy, so counts and shares are approximate.", "A shell's centre is the mean energy of the middle 80% of its filled states, over all its element's atoms, and its marks are the means around their 10% and 90% points. Its count includes its share of the bonds, so a formally empty shell has one too.", "Energies are from the Fermi level, and states are counted down to −12 eV, or −17 for Al 3p. A shell may have gaps between its marks, so its centre is a mean and needn't be a level. Weight in a distant band can pull a mark far out, and the centre too.", "Densities of states are of both spins, and are converged to about 5%, except beside narrow peaks and in dips. Those at the Fermi level are averaged over about 0.1 eV, so beside a steep edge they take in its tail.", "The rest of the states lies in shells that aren't named, such as most elements' outer s, or in no orbital, as between the atoms. Most metals' empty p shells aren't projected on, so their neighbours' counts and shares take in part of that weight.", "The empty d shell of Sr is projected on for the shares, and not for the counts.", "The d shell of Sr is wide enough to take in part of the neighbours' states, so its weight at the Fermi level can be too high.", "The remaining notes are on the crystal's structure and ground state.", "r²SCAN puts the magnetic metals Cr, Fe and Co too low in energy beside many of their compounds, so one that has been made can seem unstable, most of all where that element is among its competing phases.", "r²SCAN can give a metal moments that are too large, or that the real one lacks, and can choose the wrong order."], "caution": "The crystal's structure or ground state is in some doubt; see the notes after the results.", "values": {"filled_shells": {"Co 3d": {"electrons_per_atom": 7.9, "centre_eV": -2.3, "lower_mark_eV": -4.0, "upper_mark_eV": -0.9}, "Al 3p": {"electrons_per_atom": 2.3, "centre_eV": -3.77, "lower_mark_eV": -7.9, "upper_mark_eV": -0.9}}, "states_at_the_fermi_level_per_eV_per_atom": 0.43, "mean_states_per_eV_per_atom_in_ranges_from_the_fermi_level": {"−1.5 to 0 eV": 0.6, "−0.3 to 0 eV": 0.4, "0 to 0.3 eV": 0.53, "0 to 1.5 eV": 0.43}, "shares_at_the_fermi_level_percent": {"Co 3d": 57, "Al 3p": 28, "Sr 4d": 6, "the rest": 10}, "states_at_the_fermi_level_per_eV_per_atom_of_its_element": {"Sr 4d": 0.32, "Co 3d": 0.78, "Al 3p": 0.19}}, "structure": {"cell": {"a": 8.763, "c": 4.972}, "sites": [["Sr", "2a", 0, 0, 0], ["Co", "8f", 0.25, 0.25, 0.25], ["Al", "8i", 0.3469, 0, 0], ["Al", "8j", 0.2749, 0.5, 0]], "relaxed_in": "r²SCAN", "starting_structure": "a guess, made by putting other elements into a known structure and scaling its cell"}, "ground_state": {"method": "r²SCAN", "program": "our DFT code", "energy_above_hull_meV_per_atom": 125, "magnetic_order": "ferromagnetic", "kind_of_order_is_decided_in_this_method": false}, "notes_on_the_results": {"notes": ["Within 1.5 eV of the Fermi level the density of states, per eV and atom and averaged over about 0.1 eV, is highest (0.90) at −1.25 eV. Within 1.5 eV of the Fermi level it is lowest (0.24) at the upper end of that range.", "The remaining notes are on the crystal's structure and ground state.", "The magnetic order is undecided, since the lowest states are too close to rank with confidence."]}, "run_times": {"this_property": ["Our DFT code, r²SCAN single point with density of states, 2 runs (13 atoms, 8×8×8 k-mesh, 15×15×15 k-mesh for the density of states, spin-polarised): 54 to 58 s each on 16 vCPUs (AMD EPYC).", "Of these, the runs added for the analysis of the shells (methods run: r²SCAN) used 14 vCPU-minutes.", "Of these, the runs added for the analysis of the Fermi level (methods run: r²SCAN) used 15 vCPU-minutes.", "A calculation may also rest on runs that weren't added for it."]}}